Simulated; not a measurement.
{"formula": "Na3Cd2AsO6", "space_group": "C2/m", "property": "point defect", "of": {"defect": "As vacancy"}, "method": {"name": "HSE06 supercell at one k-point, with the atoms held where r²SCAN left them after a search in PBEsol, and corrected for its size", "program": "VASP 6.6.1, with our DFT code for the band gap and the permittivities, and pydefect 0.10.1 for the correction", "known_error": "This sort of defect wasn't checked systematically, but donors' levels deeper than 0.1 eV were 0.3 eV from measured ones on average, and anion vacancies' 0.5 eV; it binds localised holes less deeply than our study in r²SCAN, by up to 2 eV in the widest gaps."}, "notes": ["Charges from +1 to −5 were calculated, in a supercell of 72 atoms whose images lie 9.6 Å apart. There, at one mean-value k-point, away from Γ, VASP relaxed 57 defect structures with PBEsol, and then, with r²SCAN, the best at each charge that the defect held. A relaxation stops, often at its first step in the second functional, once it is predicted to gain under 4 meV more in the first or 8 meV in the second, and that gain is counted. One that runs out of steps may have up to 50 meV left. The size correction (after Kumagai and Oba) uses a static permittivity of 8.1 to 16.6 by axis.", "Only the nearest neighbours are listed, so longer bonds may be left out.", "The remaining notes are on the crystal's structure and ground state.", "The gap of an oxide of Zn, Cd, In or tetravalent Sn in r²SCAN is often half the real one."], "caution": "Some of these results are doubtful; see the notes after them.", "structure": {"cell": {"a": 5.585, "b": 9.633, "c": 5.664, "beta": 110.02}, "sites": [["Na", "2a", 0, 0, 0], ["Na", "4g", 0, 0.3356, 0], ["Cd", "4h", 0, 0.1672, 0.5], ["As", "2d", 0, 0.5, 0.5], ["O", "4i", 0.2926, 0, 0.6979], ["O", "8j", 0.2076, 0.3612, 0.7089]], "relaxed_in": "r²SCAN", "starting_structure": "a calculated one from the Open Quantum Materials Database"}, "values": {"host_band_gap_eV": 2.97, "stable_charges": null, "transition_levels": [{"charges": "+1/0", "above_valence_band_eV": 0.76, "below_conduction_band_eV": 2.21}, {"charges": "0/-1", "above_valence_band_eV": 1.31, "below_conduction_band_eV": 1.65}, {"charges": "-1/-2", "above_valence_band_eV": null, "below_conduction_band_eV": null}, {"charges": "-2/-4", "above_valence_band_eV": null, "below_conduction_band_eV": null}, {"charges": "-4/-5", "above_valence_band_eV": null, "below_conduction_band_eV": null}]}, "ground_state": {"method": "r²SCAN", "program": "our DFT code", "energy_above_hull_meV_per_atom": 96, "magnetic_order": "none"}, "notes_on_the_results": {"notes": ["VASP then ran HSE06 on eight of the defect's structures and on the perfect cell, with the atoms held. Those are the states that were stable in r²SCAN or might become so, and the hybrid hasn't tested any other charge. The valence-band top is the perfect cell's highest level, moved by r²SCAN's step from its k-point to the true top, and the gap of 3.0 eV is HSE06's by our DFT code.", "A hybrid can put a charge's structures and spins in another order than r²SCAN does, and tends to favour bonds between anions. So any other one that r²SCAN had relaxed was to be repeated too, if by r²SCAN's differences of energy it would come within 0.2 eV of being stable in HSE06, or within 0.8 eV where it has more such bonds than r²SCAN's choice. That added two runs, at a charge of −1, but none of them changes the stable states.", "The level (+1/0) lies 0.76 eV above the valence-band top and 2.21 eV below the conduction-band bottom. (0/−1) lies 1.31 eV above the valence-band top and 1.65 eV below the conduction-band bottom.", "At a charge of −5, its 6 nearest O (at first 1.87 to 1.90 Å away) move about 0.6 Å outwards. At a charge of −4, with one unpaired electron and 77% of the atoms' spin on one O, its 6 nearest O (at first 1.87 to 1.90 Å away) move about 0.6 Å outwards. At a charge of −2, with one unpaired electron and 81% of the atoms' spin on two O, one O atom nearby moves 1.5 Å, and then has 1 O at 1.43 Å. At a charge of −1, one O atom nearby moves 1.7 Å, and then has 2 O at 1.48 Å. At a charge of 0, with one unpaired electron and 70% of the atoms' spin on one O, one O atom nearby moves 1.7 Å, into the empty site, and then has 2 O at 1.47 Å.", "At a charge of −2, HSE06 leaves a force of 1.1 eV/Å, net of any in the perfect cell, on an atom, so that state might gain up to some tenths of an eV by relaxing.", "At a charge of −3 or above, the vacancy's holes can bond the anions around it in many ways. So further starting structures brought those anions together, or moved one towards the empty site. The most promising new structures, if any, were also relaxed in r²SCAN, and count where it finds them clearly lower. A still lower one isn't ruled out. At a charge of −5 the correction for the cell's size is 6.0 eV. It takes the charge as a point, and hasn't been tested here at so high a charge, so what rests on that state is less sure than usual.", "HSE06 often makes so wide a gap too narrow, by a few tenths of an eV or, in the widest, by over 2 eV, so levels may lie further from one edge or both than is given, and one just inside the true gap may be missed.", "Separate calculations, on this crystal or similar ones, suggest that, at a charge of −2, −3, −4 or −5, the vacancy may have a lower structure than this search found, in which an atom of another element has left its own site for the empty one. So the values that this is estimated to change most aren't given, and others may be off by some tenths of an eV. The other values and notes are for the structures that were found, which may persist behind a barrier that wasn't calculated.", "At one or more charges, the potentials at the distant atoms, on which the correction for the supercell's size is aligned, disagree among themselves. So that correction is unusually uncertain there, and the values that it's likeliest to spoil aren't given."]}, "run_times": {"this_property": ["Our DFT code, r²SCAN single point (12 atoms, 4×4×4 k-mesh): 8 s on 4 vCPUs (Intel Xeon).", "Our DFT code, HSE06 single point with band energies (12 atoms, 4×4×4 k-mesh, bands at 2 k-points): 63 s on 16 vCPUs (Intel Xeon).", "Our DFT code, r²SCAN single point with band energies (12 atoms, 135 k-points, bands at 4 k-points): 12 s on 4 vCPUs (Intel Xeon).", "Our DFT code, r²SCAN DFPT Γ-point phonons, permittivity and Born charges with their ground state (12 atoms, 96 k-points, further k-points of its own for the field's response): 64 s on 16 vCPUs (Intel Xeon).", "pydefect, finite-size charge corrections, 79 runs: 1 to 3 s each on 4 vCPUs (AMD EPYC), summing to 3.2 min.", "Its runs, timed or not, include those on the perfect crystal, and the semilocal search for the defect's structures."]}}